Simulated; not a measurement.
{"formula": "Pd9BiSb2", "space_group": "P4/mmm", "property": "Mössbauer parameters", "of": {"nucleus": "121Sb"}, "method": {"name": "r²SCAN", "program": "dft", "known_error": "In our tests its isomer shifts missed 16 measured ones by 0.5 mm/s on average, and its quadrupole couplings missed 83 measured ones of various elements, three of them Sb's, by 10% in the median."}, "notes": ["The parameters are for atoms at rest. Velocities are for the γ ray of 37.13 keV. The coupling is eQVzz, for the ground level's tabulated quadrupole moment Q of −543 mb (Stone, IAEA, INDC(NDS)-0833, 2021).", "The isomer shift is against InSb, from the density at the nucleus by a straight line that is fitted to the measured shifts of 16 sites. In our tests that line put InSb itself at +0.47 mm/s, and not at zero. How well it ranks similar crystals hasn't been tested.", "Spin–orbit coupling is left out, which can move the gradients at and beside Bi and Sb. In our tests it moved some heavy elements' by next to nothing, and Bi's in Bi₂Se₃ by over half."], "caution": "Some of these results are doubtful; see the notes after them.", "values": {"sites": {"Sb": {"isomer_shift_mm_per_s": 0.66, "quadrupole_coupling_mm_per_s": 0.22}}}, "structure": {"cell": {"a": 4.054, "c": 12.134}, "sites": [["Pd", "1a", 0, 0, 0], ["Pd", "2e", 0, 0.5, 0.5], ["Pd", "2g", 0, 0, 0.3369], ["Pd", "4i", 0, 0.5, 0.1742], ["Bi", "1c", 0.5, 0.5, 0], ["Sb", "2h", 0.5, 0.5, 0.3356]], "relaxed_in": "r²SCAN", "starting_structure": "a calculated one from the Alexandria database"}, "ground_state": {"method": "r²SCAN", "program": "dft", "energy_above_hull_meV_per_atom": 61, "magnetic_order": "none"}, "notes_on_the_results": {"notes": ["At Sb, a coarser mesh of k-points changes the quadrupole coupling by 0.14 mm/s.", "So its gradient, in 10²¹ V/m², isn't given as a value: Vzz = −0.49 along c and η = 0.", "By Löwdin's projections, Sb's valence shell holds 1.62 s and 3.15 p electrons, of which the p orbital along the axis of Vzz holds 1.05 electrons, and the two across it 1.05 each on average. These counts move charge from anions to cations, so they compare only between sites with like neighbours, and to about 0.03 electron. In our tests an imbalance of under 0.2 electron followed the gradient poorly. In a few test crystals an s electron was worth about −19 mm/s of shift, and a p electron +1."]}, "run_times": {"this_property": ["r²SCAN single point with electric field gradients (12 atoms, 968 k-points): 12 s on 16 vCPUs (AMD EPYC).", "r²SCAN single point with electric field gradients (12 atoms, 432 k-points): 24 s on 4 vCPUs (AMD EPYC).", "r²SCAN single point (12 atoms, 432 k-points): 33 s on 4 vCPUs (AMD EPYC).", "Together these used 7.0 vCPU-minutes."]}}